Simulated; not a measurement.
{"material": "amorphous Be₀.₇Hf₀.₃O₁.₃ on GaN", "family": "amorphous insulators on GaN and silicon carbide", "design": {"channel": "GaN", "host": "Be", "guest": "Hf", "share": 0.3, "nitrogen": 0}, "what": "one cell of amorphous Be₀.₇Hf₀.₃O₁.₃", "formula": "Be38Hf16O70", "method": "Quenched from the melt with the learned potential PET-MAD, which also gave the vibrations, and relaxed with its cell in r²SCAN (our DFT code). The gap with vibrations is from one snapshot, so its difference from the gap at rest is noisy. A gap is at Γ. It passes over one filled level for every 20 anions, and up to as many empty ones that are spread over fewer than ten atoms. The optical permittivity is from r²SCAN in VASP.", "check_against_measurements": {"summary": "Barriers for holes were compared with 18 photoemission values from three groups, mostly of simple oxides on GaN. A change of insulator within one group's values was 0.63 eV off, against 1.03 eV for predicting no change, but among the metal oxides alone it was hardly better than predicting no change. Barriers for electrons failed the same check (1.6 eV off, no better than no change), and oxynitrides, the interface's own dipole and the other properties are unchecked.", "properties": {"barrier for holes": {"bar": "missed, with an error in a change of 0.63 eV, where 0.5 was allowed and predicting no change gives 1.03", "least_change_taken_as_resolved": "0.65 eV"}}, "failed": {"barrier for electrons": "an error in a change of 1.63 eV, against a bar of 0.50 and 1.60 for predicting no change"}}, "known_limit": "Against 12 measured cases on GaN and SiC, ten of this method's conduction edges were within about 0.8 eV, as often high as low. MgO's was about 3 eV too low, and that of an oxide of Al and Ti 1.5 eV too high. So a change in the barrier for electrons between insulators was no better than predicting none.", "caveats": ["By our own rule, a cell is partly crystallised if its cations' strongest Bragg peak is over half a perfect crystal's. Glassy ones have 0.15 to 0.4 of it, and some lie between.", "The hybrid's gaps of these glasses can miss those of real films by about 2 eV either way. Silica's is 9.9 eV against a measured 8.9 (Afanas'ev and Stesmans, 2000), and MgO's barriers on GaN are 2.3 eV for holes and 0.1 for electrons, against a measured 1.2 and 2.8 (Supardan and colleagues, 2019)."], "quench_ps": 14.7, "partly_crystallised": false, "density_g_cm3": 5.735, "optical_permittivity_zz": 3.312, "gap_ev": {"r2scan": 4.732, "hse06": 5.883, "dielectric_dependent_pbe0": 7.17, "dielectric_dependent_pbe0_with_vibrations": 6.882}, "cations": {"Be": {"anions_around": 3.579, "median_bond_angstrom": 1.594}, "Hf": {"anions_around": 6.75, "median_bond_angstrom": 2.125}}, "largest_force_left_ev_angstrom": 0.022, "structure_from_learned_potential": {"lattice_angstrom": [[10.785, 0.0, 0.0], [0.0, 10.785, 0.0], [0.0, 0.0, 10.785]], "sites_fractional": [["Be", 0.416, 0.8185, 0.1906], ["Be", 0.5171, 0.2478, 0.6068], ["O", 0.6335, 0.092, 0.1388], ["Be", 0.4435, 0.3212, 0.4315], ["O", 0.1333, 0.5234, 0.1513], ["O", 0.7788, 0.2868, 0.7009], ["O", 0.6878, 0.8958, 0.6287], ["Be", 0.9392, 0.0082, 0.5086], ["Be", 0.101, 0.3382, 0.5847], ["O", 0.6819, 0.345, 0.155], ["Be", 0.966, 0.477, 0.4561], ["O", 0.2146, 0.8641, 0.885], ["Be", 0.0038, 0.4535, 0.2064], ["O", 0.0103, 0.3278, 0.6975], ["O", 0.8505, 0.1133, 0.5132], ["O", 0.4733, 0.7777, 0.7012], ["Be", 0.1318, 0.0741, 0.2335], ["Hf", 0.2646, 0.5239, 0.5814], ["O", 0.8714, 0.0286, 0.1509], ["Be", 0.8804, 0.3892, 0.6774], ["O", 0.3117, 0.3024, 0.8962], ["O", 0.4231, 0.0581, 0.249], ["O", 0.7757, 0.1801, 0.984], ["O", 0.1205, 0.2352, 0.4811], ["Hf", 0.2039, 0.3727, 0.0397], ["Hf", 0.8459, 0.9011, 0.8032], ["O", 0.9929, 0.3997, 0.336], ["O", 0.7189, 0.262, 0.3831], ["Be", 0.3176, 0.2552, 0.7532], ["O", 0.1152, 0.4896, 0.8844], ["O", 0.9847, 0.368, 0.0737], ["Be", 0.0512, 0.273, 0.3568], ["Be", 0.6239, 0.9073, 0.4836], ["Hf", 0.4632, 0.4265, 0.8766], ["O", 0.8838, 0.5044, 0.7987], ["Be", 0.3862, 0.5573, 0.3841], ["O", 0.9232, 0.874, 0.4643], ["O", 0.5559, 0.6108, 0.1273], ["Be", 0.5172, 0.076, 0.4916], ["Be", 0.4061, 0.8557, 0.6031], ["O", 0.2065, 0.0382, 0.35], ["O", 0.7603, 0.5926, 0.9888], ["O", 0.266, 0.8784, 0.5548], ["Be", 0.8249, 0.1653, 0.6432], ["O", 0.0649, 0.0031, 0.5804], ["Be", 0.4367, 0.6617, 0.7817], ["O", 0.3613, 0.0643, 0.9546], ["Be", 0.3406, 0.7889, 0.9537], ["O", 0.3764, 0.6567, 0.4865], ["O", 0.8768, 0.6473, 0.4109], ["O", 0.7079, 0.7618, 0.8133], ["O", 0.3113, 0.7696, 0.097], ["Hf", 0.081, 0.8134, 0.5555], ["Be", 0.6282, 0.2862, 0.2794], ["O", 0.1596, 0.7177, 0.4076], ["Be", 0.7655, 0.5654, 0.482], ["O", 0.2468, 0.1205, 0.7272], ["O", 0.3166, 0.6659, 0.8674], ["O", 0.3503, 0.4323, 0.4432], ["Be", 0.1108, 0.3895, 0.7738], ["Be", 0.7268, 0.1333, 0.4382], ["Be", 0.3, 0.7735, 0.4393], ["O", 0.4329, 0.5229, 0.6999], ["Be", 0.6134, 0.7987, 0.7013], ["O", 0.3376, 0.8348, 0.3104], ["Be", 0.6447, 0.0212, 0.6875], ["Be", 0.6467, 0.2248, 0.0741], ["O", 0.5762, 0.0363, 0.8201], ["O", 0.7935, 0.0678, 0.7478], ["Hf", 0.1941, 0.69, 0.2239], ["O", 0.4065, 0.1853, 0.5069], ["O", 0.2308, 0.3641, 0.6854], ["O", 0.1065, 0.209, 0.9571], ["O", 0.7627, 0.7322, 0.1938], ["O", 0.3533, 0.5865, 0.2534], ["O", 0.5584, 0.8549, 0.1906], ["O", 0.6632, 0.5871, 0.6117], ["O", 0.6292, 0.0349, 0.3878], ["O", 0.7718, 0.8967, 0.9906], ["O", 0.5309, 0.2529, 0.9804], ["Hf", 0.9625, 0.8842, 0.0782], ["Be", 0.3271, 0.9774, 0.3076], ["O", 0.3101, 0.2431, 0.1248], ["Hf", 0.1868, 0.0476, 0.8934], ["Be", 0.5648, 0.0186, 0.243], ["Hf", 0.2261, 0.092, 0.5345], ["O", 0.8978, 0.5508, 0.1777], ["O", 0.5425, 0.6146, 0.8822], ["O", 0.4804, 0.848, 0.9505], ["Hf", 0.6593, 0.2116, 0.8258], ["Hf", 0.9621, 0.177, 0.0686], ["O", 0.3668, 0.4759, 0.0345], ["O", 0.4701, 0.273, 0.7418], ["O", 0.8411, 0.4443, 0.5347], ["O", 0.9837, 0.8005, 0.7237], ["O", 0.6832, 0.5052, 0.3701], ["O", 0.6454, 0.4048, 0.8502], ["O", 0.1089, 0.0043, 0.1064], ["Hf", 0.7084, 0.5232, 0.19], ["Hf", 0.139, 0.7009, 0.8337], ["Be", 0.5451, 0.4999, 0.6014], ["Be", 0.4225, 0.5577, 0.1343], ["O", 0.5638, 0.3723, 0.534], ["O", 0.9992, 0.7117, 0.9668], ["Hf", 0.7118, 0.5681, 0.7933], ["O", 0.6845, 0.7989, 0.4105], ["Be", 0.3898, 0.2033, 0.9961], ["O", 0.0149, 0.7636, 0.2113], ["Be", 0.4762, 0.9859, 0.9078], ["Be", 0.8232, 0.7798, 0.4364], ["Be", 0.8958, 0.6791, 0.256], ["Be", 0.6623, 0.796, 0.273], ["O", 0.1706, 0.6721, 0.6572], ["O", 0.4875, 0.2899, 0.2965], ["O", 0.9856, 0.9827, 0.9087], ["O", 0.0924, 0.4771, 0.53], ["O", 0.0508, 0.1915, 0.2372], ["Be", 0.403, 0.1992, 0.2267], ["O", 0.613, 0.135, 0.6006], ["Hf", 0.6304, 0.7516, 0.0111], ["O", 0.4816, 0.9391, 0.5202], ["Be", 0.7058, 0.3783, 0.463], ["Be", 0.7475, 0.0378, 0.0704], ["Hf", 0.9405, 0.5339, 0.9793]]}, "structure_after_r2scan": {"lattice_angstrom": [[10.588, 0.073, -0.015], [0.073, 10.76, -0.038], [-0.015, -0.038, 10.977]], "sites_fractional": [["Be", 0.4271, 0.81, 0.1922], ["Be", 0.5201, 0.2478, 0.6044], ["O", 0.6254, 0.1189, 0.1536], ["Be", 0.4455, 0.3165, 0.4291], ["O", 0.1215, 0.5323, 0.1384], ["O", 0.7715, 0.2811, 0.6904], ["O", 0.686, 0.8898, 0.622], ["Be", 0.9378, 0.0045, 0.5172], ["Be", 0.1051, 0.3443, 0.587], ["O", 0.6679, 0.3534, 0.1446], ["Be", 0.9704, 0.4814, 0.4496], ["O", 0.2132, 0.863, 0.8975], ["Be", 0.0002, 0.45, 0.205], ["O", 0.0067, 0.3369, 0.6954], ["O", 0.8462, 0.1096, 0.502], ["O", 0.4778, 0.7767, 0.6987], ["Be", 0.1209, 0.0618, 0.2501], ["Hf", 0.2688, 0.5273, 0.5797], ["O", 0.8578, 0.0364, 0.1627], ["Be", 0.8765, 0.3588, 0.6398], ["O", 0.3115, 0.307, 0.8925], ["O", 0.412, 0.0563, 0.2492], ["O", 0.769, 0.1775, 0.986], ["O", 0.1233, 0.2381, 0.4848], ["Hf", 0.2076, 0.3779, 0.038], ["Hf", 0.8518, 0.9096, 0.8199], ["O", 0.0094, 0.4042, 0.3336], ["O", 0.7253, 0.2585, 0.3587], ["Be", 0.3183, 0.2599, 0.7526], ["O", 0.1175, 0.4884, 0.8902], ["O", 0.9824, 0.3635, 0.0781], ["Be", 0.0597, 0.2745, 0.3581], ["Be", 0.6255, 0.9031, 0.4826], ["Hf", 0.4662, 0.4314, 0.8753], ["O", 0.9036, 0.5493, 0.8152], ["Be", 0.3882, 0.5472, 0.3808], ["O", 0.9229, 0.8677, 0.4773], ["O", 0.5498, 0.6341, 0.1338], ["Be", 0.5222, 0.0755, 0.4889], ["Be", 0.4122, 0.8543, 0.6004], ["O", 0.2016, 0.0275, 0.3618], ["O", 0.7566, 0.5938, 0.9987], ["O", 0.2708, 0.8728, 0.5551], ["Be", 0.7774, 0.1521, 0.6202], ["O", 0.0665, 0.0038, 0.5858], ["Be", 0.4398, 0.6629, 0.7791], ["O", 0.3575, 0.0672, 0.9492], ["Be", 0.3395, 0.7838, 0.9539], ["O", 0.3858, 0.6514, 0.4807], ["O", 0.8777, 0.6399, 0.4169], ["O", 0.7147, 0.7649, 0.8147], ["O", 0.329, 0.741, 0.0973], ["Hf", 0.0864, 0.8114, 0.5625], ["Be", 0.6247, 0.261, 0.2572], ["O", 0.164, 0.7131, 0.414], ["Be", 0.7637, 0.5576, 0.481], ["O", 0.2479, 0.1242, 0.7258], ["O", 0.3166, 0.6659, 0.8613], ["O", 0.349, 0.4265, 0.4451], ["Be", 0.1057, 0.4002, 0.7731], ["Be", 0.7423, 0.1275, 0.4038], ["Be", 0.3049, 0.768, 0.4387], ["O", 0.4399, 0.5231, 0.6968], ["Be", 0.621, 0.7939, 0.7], ["O", 0.3384, 0.8275, 0.3058], ["Be", 0.6415, 0.0109, 0.6895], ["Be", 0.6421, 0.2359, 0.0628], ["O", 0.5719, 0.0334, 0.8166], ["O", 0.792, 0.062, 0.7422], ["Hf", 0.1945, 0.6889, 0.2305], ["O", 0.4117, 0.184, 0.5085], ["O", 0.2304, 0.3702, 0.686], ["O", 0.1152, 0.2003, 0.9694], ["O", 0.7807, 0.7562, 0.1912], ["O", 0.3452, 0.571, 0.2532], ["O", 0.563, 0.87, 0.1904], ["O", 0.6753, 0.581, 0.6142], ["O", 0.6294, 0.0359, 0.3835], ["O", 0.7605, 0.9079, 0.9957], ["O", 0.5292, 0.2538, 0.9695], ["Hf", 0.9445, 0.8772, 0.102], ["Be", 0.3232, 0.971, 0.3098], ["O", 0.3172, 0.2477, 0.118], ["Hf", 0.1834, 0.0475, 0.884], ["Be", 0.5576, 0.0224, 0.2432], ["Hf", 0.2274, 0.0926, 0.5369], ["O", 0.8873, 0.5473, 0.1879], ["O", 0.5465, 0.6171, 0.88], ["O", 0.4763, 0.8498, 0.9494], ["Hf", 0.6583, 0.2099, 0.8217], ["Hf", 0.9655, 0.1699, 0.0759], ["O", 0.37, 0.4843, 0.0302], ["O", 0.4737, 0.2754, 0.7376], ["O", 0.8419, 0.4289, 0.5175], ["O", 0.9953, 0.8154, 0.738], ["O", 0.6778, 0.5068, 0.3676], ["O", 0.6545, 0.4049, 0.8518], ["O", 0.0964, 0.9854, 0.1342], ["Hf", 0.6951, 0.5238, 0.189], ["Hf", 0.1323, 0.7013, 0.8383], ["Be", 0.554, 0.4955, 0.6007], ["Be", 0.4053, 0.5896, 0.1229], ["O", 0.5701, 0.3673, 0.5284], ["O", 0.9996, 0.7243, 0.9817], ["Hf", 0.7232, 0.5679, 0.7966], ["O", 0.6858, 0.7977, 0.4046], ["Be", 0.3871, 0.2063, 0.9898], ["O", 0.0142, 0.7572, 0.2276], ["Be", 0.4708, 0.9849, 0.9024], ["Be", 0.8235, 0.7736, 0.4434], ["Be", 0.8952, 0.6754, 0.2636], ["Be", 0.6724, 0.8116, 0.2683], ["O", 0.1694, 0.6707, 0.6635], ["O", 0.4855, 0.2825, 0.2972], ["O", 0.9807, 0.9952, 0.9309], ["O", 0.0928, 0.4811, 0.531], ["O", 0.0526, 0.1878, 0.2445], ["Be", 0.3985, 0.198, 0.2237], ["O", 0.619, 0.1302, 0.6051], ["Hf", 0.6321, 0.7569, 0.0067], ["O", 0.4819, 0.9403, 0.516], ["Be", 0.7038, 0.3728, 0.4421], ["Be", 0.7389, 0.0524, 0.0784], ["Hf", 0.9456, 0.5437, 0.9955]]}, "run_times": ["r²SCAN and HSE06 on the channel's crystal in our DFT code (4 atoms): 11 s on 16 vCPUs (Intel Xeon).", "melt, quench and vibrations of the glass with PET-MAD, 6 runs (124 atoms): 1,548 to 3,564 s each on 4 vCPUs (AMD EPYC, Intel Xeon).", "r²SCAN relaxation of the glass in our DFT code, 6 runs (124 atoms): 141 to 421 s each on 16 vCPUs (AMD EPYC, Intel Xeon).", "levels of the glass in our DFT code, once with HSE06 and twice with dielectric-dependent PBE0, 6 runs (124 atoms): 295 to 444 s each on 16 vCPUs (AMD EPYC).", "melt and quench of the insulator on the channel with PET-MAD, 10 runs (308 atoms): 1,004 to 3,912 s each on 16 vCPUs (AMD EPYC, Intel Xeon).", "r²SCAN relaxation of the stack in our DFT code, 10 runs (398 atoms): 371 to 1,036 s each on 16 vCPUs (AMD EPYC, Intel Xeon)."]}